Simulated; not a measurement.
{"formula": "Cu7As", "space_group": "Fm-3m", "property": "optical response and colour of a metal", "method": {"name": "r²SCAN", "program": "dft", "known_error": "In our tests on 21 metals, its reflectance near 633 nm missed the measured one by 4 percentage points in the median, but by 19 to 28 in copper, TiN and AuAl₂, and in an earlier test by 38 in VN."}, "notes": ["The spectrum is that of independent particles, without local fields or spin–orbit coupling. The free electrons' damping isn't calculated, but taken as 0.1 eV. The transitions between bands are smeared by 0.1 eV, and their lifetimes, which would smooth peaks and dips, are left out.", "A reflectance is a flat surface's at normal incidence, and the colour is that of its mirror reflection in daylight. They and ε are means over polarisations. The film is free-standing and has that mean ε, and the sunlight is AM1.5G. The sphere is far smaller than the wavelength, and a value for a range is a mean over photon energy.", "r²SCAN puts the filled d bands of Cu too high, so any transitions from them begin too low, in a true metal by some tenths of an eV.", "The lowest plasmon is taken as the first energy at which ε₁ rises through zero with an ε₂ under 2, or under 5 if that zero is sharp. The strongest peak of energy loss can lie far higher. Over 8 eV ε₁ often grazes zero, so the plasmon can be many eV wide, and another zero could have counted. Its energy hasn't been tested against measurement."], "structure": {"cell": {"a": 7.289}, "sites": [["Cu", "4a", 0, 0, 0], ["Cu", "24d", 0, 0.25, 0.25], ["As", "4b", 0.5, 0.5, 0.5]], "relaxed_in": "r²SCAN", "starting_structure": "a calculated one from the Alexandria database"}, "values": {"unscreened_plasma_energy_of_free_electrons_eV": 5.91, "lowest_plasmon_eV": 15.97, "interband_onset_eV": null, "reflectance_percent": {"450 nm": 65, "550 nm": 71, "633 nm": 77, "650 nm": 78}, "permittivity_at_633_nm": {"ε1": -16, "ε2": 12}, "interband_ε2": {"0.5 eV": 109, "0.75 eV": 94, "1 eV": 71, "1.25 eV": 38, "1.5 eV": 21, "2 eV": 12, "3 eV": 7.5, "5 eV": 6.2}, "plasmonic_quality_−ε1/ε2_at_633_nm": 1.3, "colour_CIELAB": {"L*": 88, "a*": 1, "b*": 5, "C*": 5}, "sunlight_absorbed_by_an_opaque_piece_percent": 23, "daylight_through_a_10_nm_film_percent": 28, "absorption_of_a_small_sphere_in_water_um2_per_um3": {"400 to 700 nm": 19, "700 to 1350 nm": 2.0}, "mean_interband_ε2_from_800_to_2500_nm": 64}, "ground_state": {"method": "r²SCAN", "program": "dft", "energy_above_hull_meV_per_atom": 52, "magnetic_order": "none"}, "notes_on_the_results": {"notes": ["With the transitions between bands, the lowest plasmon lies at 15.97 eV, where the mean ε₁ rises through zero and ε₂, with the free electrons' part, is 1.1.", "The mean ε₂ of the transitions between bands is already over 1 at 0.3 eV, the lowest energy that is looked at, so no onset is given. A clear window, in which it stays under 1 just above the plasmon, is looked for only where the plasmon lies under 5 eV.", "The absorption of a small sphere of it in water has no strong, clear peak between 0.5 and 5 eV, but rises to 75 μm² per μm³ by 5 eV. The sphere's plasmon needs ε₁ near −3.5 and a small ε₂.", "The remaining notes are on the crystal's structure and ground state.", "Another structure of this formula, one from OQMD in space group Pmmn, lies 10 meV per atom below the crystal."]}, "run_times": {"this_property": ["r²SCAN single point with independent-particle optics (8 atoms, 9×9×9 k-mesh, 108 bands, k·p interpolation between the k-points): 39 s on 4 vCPUs (Intel Xeon)."]}}